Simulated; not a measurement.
{"title": "Ligand exchange on a hydrogen-ended face, on Si₀.₅Ge₀.₅(100)-(2×1), with one H on each dimer atom: Si₂Cl₆ binds at Si–H and loses Cl as HCl", "sort": "ligand exchange on a hydrogen-ended face", "process": "Steps of this sort occur in a precursor's half-cycle of atomic layer deposition. These molecules and this surface are one of many combinations that were calculated for comparison, and need not be a working process.", "equation": "Si–H* + Si₂Cl₆ → Si–Si(SiCl₃)Cl₂* + HCl", "notation": "A star marks what is bound to the surface. SiCl₃ is trichlorosilyl.", "surface": "Si₀.₅Ge₀.₅(100)-(2×1), with one H on each dimer atom", "molecules": ["Si₂Cl₆, hexachlorodisilane (HCDS)", "HCl, hydrogen chloride"], "series": [{"series": "on several surfaces: Si₂Cl₆ binds at X–H and loses Cl as HCl", "what_changes": "the surface", "here": "Si₀.₅Ge₀.₅(100)-(2×1), with one H on each dimer atom"}, {"series": "on Si₀.₅Ge₀.₅(100)-(2×1), with one H on each dimer atom: a precursor of Si binds at Si–H and loses Cl as HCl", "what_changes": "the rest of the precursor", "here": "Si₂Cl₆"}], "method": {"slab": "The slab was cut from the bulk crystal, with 7 atomic layers and an H-capped back. The lowest 2 layers and their H are held. The cell has r²SCAN+rVV10's own lattice constants. The alloy is one random arrangement, with each layer half Ge and every dimer Si–Ge, whereas Ge gathers at a real face. For this record DFT relaxed all but the 32 held atoms of the slab's 80 (Ge₂₈Si₂₈H₂₄), in a periodic cell of 11.07 by 11.07 Å at 90° (1.22 nm²) that is 30 Å high.", "dft": "Plane-wave PAW DFT in our DFT code, with a cutoff of 510 eV (around which the plane waves fade out), a 2×2 mesh of k-points shifted from Γ by 0.5 and 0.5 of a step, Gaussian smearing of 0.01 eV and a dipole correction. Each gas is one molecule in a box, at the same cutoff. Structures were converged on r²SCAN+rVV10's own forces, to 0.03 eV/Å unless a doubt says otherwise, by our optimiser, in which a learned potential only chooses the next point. Each energy is then a single point with a search for lower electronic states, magnetic ones included. The values in HSE06-D3(BJ), rev-vdW-DF2, RPBE and ωB97M-V are such single points on r²SCAN+rVV10's structures, and not those methods' own minima or saddles. RPBE has no dispersion term, so can put a state that dispersion binds, as it does a large adsorbed molecule, far too high.", "search": "Paths were searched with the potential PET-MAD (PET-MAD-S 1.6, learned from r²SCAN without spin), with D3(BJ) added. From 6 choices of reacting atoms it relaxed 224 poses with the bonds half made, tried to climb from 32 of them to saddles, and drove the bonds from 20 other starts, and found 19 paths, repeats included. The choices were of these sorts: at a SiH bonded to three Ge, with that group's own hydrogen; at a SiH bonded to two Ge and one Si, with that group's own hydrogen; at a SiH bonded to one Ge and two Si, with that group's own hydrogen. A second learned potential made 182 further searches for saddles and relaxed 200 poses of the adsorbed gas. The path that is given began as the second potential's proposal. 10 of the lowest paths were then tried in DFT. The record gives one that runs downhill from the gas if there is one, and otherwise the lowest, preferring those without side reactions. Each saddle has a negative curvature in DFT, and was followed down on both sides. A lower path, or another reaction altogether, may exist. Any barrier between the gas and the path's start wasn't searched for in DFT.", "zero_point_terms": "They are harmonic, from the vibrations of 14 atoms at and around the reacting bonds, with all the others held. Each is for r²SCAN+rVV10's own states, and needn't suit a method whose value is between others.", "warnings": "The optimiser's points go through the program's interface for dynamics, which can warn of a trajectory's energy whenever the search jumps to an unrelated structure. A real change of electronic state at a given structure shows against its single point, and is then listed as a doubt."}, "known_errors": ["This sort of step hasn't been checked against measurements. Where 17 of our saddles' energies from the gas were set against experiments, mostly for small molecules on silicon and metals, r²SCAN+rVV10 was off by 0.38 eV on average (70% of their mean size), and too low in 16. On the same structures the error was 0.30 eV (55%) in rev-vdW-DF2, 0.28 eV (51%) in RPBE.", "In 97 random steps of this kind, searched with one potential, a second search with twice the tries found a path more than 0.1 eV lower, or one with no barrier, in 16, where barriers averaged 0.9 eV. Three slower ones hadn't ended, and neither search can find a mechanism that wasn't among its routes.", "On our structures, mostly of non-metals, VASP's single points repeated 133 of r²SCAN+rVV10's barriers to 0.008 eV on average (1% of their mean size), and 159 reaction energies to 0.012 eV (1%). A finer k-mesh moved such values by under 0.01 eV on average (under 1%), and by 0.17 eV at most.", "Energies are electronic ones, extrapolated to no smearing, with no zero-point, thermal or entropy terms and no spin–orbit coupling. They hold for this slab and coverage, and the slab's size wasn't varied for this case."], "reacting_bonds": {"site_and_mechanism": "at a SiH bonded to two Ge and one Si, with that group's own hydrogen", "bonds_to_form": ["H73–Cl86", "Si81–Si49"], "bonds_to_break": ["Si49–H73", "Si81–Cl86"]}, "outcome": "One saddle was found on the path.", "values": [{"quantity": "barrier", "definition": "The energy of the saddle less that of the adsorbed complex. The path itself starts 0.09 eV above the latter, and no barrier between those two was calculated.", "eV": {"r²SCAN+rVV10": 1.84, "HSE06-D3(BJ)": 1.83, "rev-vdW-DF2": 1.69, "RPBE": 2.11, "ωB97M-V": 2.05}, "agreement": "The slab's 4 methods with dispersion span 0.36 eV, or 20% of r²SCAN+rVV10's value.", "zero_point_term_to_add_eV": {"r²SCAN+rVV10": -0.07}}, {"quantity": "saddle's energy from the gas", "definition": "The energy of the saddle less that of the reactants apart. It's negative where the saddle lies below the gas's level.", "eV": {"r²SCAN+rVV10": 1.36, "HSE06-D3(BJ)": 1.1, "rev-vdW-DF2": 1.24, "RPBE": 2.69, "ωB97M-V": 1.4}, "agreement": "The slab's 4 methods with dispersion agree on the sign, and span 0.30 eV, or 22% of r²SCAN+rVV10's value. RPBE, without dispersion, has the same sign as r²SCAN+rVV10.", "zero_point_term_to_add_eV": {"r²SCAN+rVV10": -0.06}}, {"quantity": "reverse barrier", "definition": "The energy of the saddle less that of the path's end.", "eV": {"r²SCAN+rVV10": 1.03, "HSE06-D3(BJ)": 1.15, "rev-vdW-DF2": 0.96, "RPBE": 1.0, "ωB97M-V": 1.23}, "agreement": "The slab's 4 methods with dispersion span 0.27 eV, or 26% of r²SCAN+rVV10's value.", "zero_point_term_to_add_eV": {"r²SCAN+rVV10": -0.06}}, {"quantity": "largest rise", "definition": "Each method's own largest rise from one state to a later one, between the reactants and the products, among the states that it calculated. In r²SCAN+rVV10 it's from the adsorbed complex to the saddle.", "eV": {"r²SCAN+rVV10": 1.84, "HSE06-D3(BJ)": 1.83, "rev-vdW-DF2": 1.69, "RPBE": 2.69, "ωB97M-V": 2.05}, "agreement": "The slab's 4 methods with dispersion span 0.36 eV, or 20% of r²SCAN+rVV10's value.", "zero_point_term_to_add_eV": {"r²SCAN+rVV10": -0.07}}, {"quantity": "adsorption energy", "definition": "The energy of the adsorbed complex less that of the reactants apart. It's negative where the gas binds, before it reacts. Only places near the reacting sites were searched.", "eV": {"r²SCAN+rVV10": -0.49, "HSE06-D3(BJ)": -0.72, "rev-vdW-DF2": -0.45, "RPBE": 0.58, "ωB97M-V": -0.66}, "agreement": "The slab's 4 methods with dispersion agree on the sign, and span 0.27 eV, or 55% of r²SCAN+rVV10's value. RPBE, without dispersion, has the opposite sign to r²SCAN+rVV10.", "zero_point_term_to_add_eV": {"r²SCAN+rVV10": 0.02}}, {"quantity": "reaction energy", "definition": "The energy of the products apart less that of the reactants apart. It's negative where the step releases energy. The surface after was relaxed from this path's end, and may not be in its lowest form.", "eV": {"r²SCAN+rVV10": 0.36, "HSE06-D3(BJ)": 0.0, "rev-vdW-DF2": 0.29, "RPBE": 1.08, "ωB97M-V": 0.26}, "agreement": "The slab's 4 methods with dispersion span 0.36 eV, or 100% of r²SCAN+rVV10's value. RPBE, without dispersion, has the same sign as r²SCAN+rVV10.", "zero_point_term_to_add_eV": {"r²SCAN+rVV10": -0.04}}, {"quantity": "reaction energy to the lowest product found", "definition": "The same equation's energy, to the lowest product of a separate search over sites and conformers, which a learned potential proposed and DFT relaxed. No path to that product was calculated. This case's series take this value. Its route or site, before it relaxed: at a SiH bonded to two Ge and one Si, with that group's own hydrogen. In it Si49 is bonded to Si81, Si42, Ge41 and Ge52; Si81 is bonded to Cl86, Cl88, Si83 and Si49.", "eV": {"r²SCAN+rVV10": 0.28, "HSE06-D3(BJ)": -0.1, "rev-vdW-DF2": 0.19, "RPBE": 0.97, "ωB97M-V": 0.17}, "agreement": "The slab's 4 methods with dispersion disagree on the sign, and span 0.38 eV, or 136% of r²SCAN+rVV10's value. RPBE, without dispersion, has the same sign as r²SCAN+rVV10."}, {"quantity": "reaction energy before anything leaves", "definition": "The energy of the path's end less that of the reactants apart.", "eV": {"r²SCAN+rVV10": 0.32, "HSE06-D3(BJ)": -0.05, "rev-vdW-DF2": 0.28, "RPBE": 1.69, "ωB97M-V": 0.16}, "agreement": "The slab's 4 methods with dispersion disagree on the sign, and span 0.37 eV, or 116% of r²SCAN+rVV10's value. RPBE, without dispersion, has the same sign as r²SCAN+rVV10.", "zero_point_term_to_add_eV": {"r²SCAN+rVV10": 0.0}}, {"quantity": "desorption energy of what leaves", "definition": "The energy of the products apart less that of the path's end. It includes the surface's relaxation afterwards, and no barrier to it was searched for.", "eV": {"r²SCAN+rVV10": 0.04, "HSE06-D3(BJ)": 0.05, "rev-vdW-DF2": 0.01, "RPBE": -0.61, "ωB97M-V": 0.1}, "agreement": "The slab's 4 methods with dispersion agree on the sign, and span 0.09 eV. RPBE, without dispersion, has the opposite sign to r²SCAN+rVV10.", "zero_point_term_to_add_eV": {"r²SCAN+rVV10": -0.04}}], "rate_constants": {"about": "log₁₀ of rates in s⁻¹ over one saddle at one site, by harmonic transition-state theory. Each takes its method's energies, and r²SCAN+rVV10's quantum vibrations of the atoms that the zero-point terms cover, with those under 50 cm⁻¹ raised to that. The spread is that of the methods with dispersion. It isn't the whole error, since tunnelling, other paths, anharmonic motion and the other atoms' entropy are left out. None is given where a barrier is too low for the theory, or from a molecule that the method binds by under 3kT. They haven't been checked against measurements, and aren't rates of growth or etching.", "tables": [{"of": "From the gas over the saddle. It's for a free site and an ideal gas at 1 Torr, and holds while adsorbed molecules mostly desorb again. None is given where they would mostly fill the site.", "rates": [{"celsius": 100, "log10_per_second": {"r²SCAN+rVV10": -17.8, "HSE06-D3(BJ)": -14.4, "rev-vdW-DF2": -16.2, "RPBE": -35.8, "ωB97M-V": -18.3}, "spread_in_decades": 3.9}, {"celsius": 200, "log10_per_second": {"r²SCAN+rVV10": -13.9, "HSE06-D3(BJ)": -11.2, "rev-vdW-DF2": -12.6, "RPBE": -28.1, "ωB97M-V": -14.3}, "spread_in_decades": 3.1}, {"celsius": 300, "log10_per_second": {"r²SCAN+rVV10": -11.3, "HSE06-D3(BJ)": -9.0, "rev-vdW-DF2": -10.2, "RPBE": -23.0, "ωB97M-V": -11.6}, "spread_in_decades": 2.6}, {"celsius": 400, "log10_per_second": {"r²SCAN+rVV10": -9.4, "HSE06-D3(BJ)": -7.5, "rev-vdW-DF2": -8.5, "RPBE": -19.4, "ωB97M-V": -9.7}, "spread_in_decades": 2.2}]}, {"of": "From the adsorbed complex over the saddle. The molecule can desorb instead, so this doesn't rank gases by how readily they react.", "rates": [{"celsius": 100, "log10_per_second": {"r²SCAN+rVV10": -11.0, "HSE06-D3(BJ)": -10.9, "rev-vdW-DF2": -9.0, "RPBE": null, "ωB97M-V": -13.9}, "spread_in_decades": 4.9}, {"celsius": 200, "log10_per_second": {"r²SCAN+rVV10": -5.9, "HSE06-D3(BJ)": -5.8, "rev-vdW-DF2": -4.3, "RPBE": null, "ωB97M-V": -8.2}, "spread_in_decades": 3.9}, {"celsius": 300, "log10_per_second": {"r²SCAN+rVV10": -2.6, "HSE06-D3(BJ)": -2.5, "rev-vdW-DF2": -1.3, "RPBE": null, "ωB97M-V": -4.5}, "spread_in_decades": 3.2}, {"celsius": 400, "log10_per_second": {"r²SCAN+rVV10": -0.2, "HSE06-D3(BJ)": -0.1, "rev-vdW-DF2": 0.9, "RPBE": null, "ωB97M-V": -1.8}, "spread_in_decades": 2.7}]}]}, "states": {"about": "All of these are r²SCAN+rVV10's, unless a key names another method. An atom's number is its place in the cell, and a bonded neighbour is any atom within about 1.3 times the sum of the covalent radii, which at a saddle can be a mere contact. Energies count from the surface before the step, with any arriving gas far away. An imaginary wavenumber is from DFT's curvature along a direction that the optimiser's model gave, so its size is a lower limit. Stiff vibrations are the harmonic ones above 1300 cm⁻¹, of the atoms around the reacting bonds alone. Bader's charges are left out where their basins were doubtful, and on a slab with covalent bonds between like atoms, where their signs can mislead. Löwdin's are on another scale, and are too positive by the electrons that their orbitals miss, as their mean shows. A slab's gap and edges are those of the whole thin slab at its k-points, surface states and underside included, so they aren't the material's own. Those points omit Γ, so they can overstate even the slab's gap, and serve only to compare states. Where a molecule has no bound empty level, its LUMO is a state of its box. The dipole is the whole cell's, and is positive where its positive end is on top.", "in_order": [{"state": "the surface before the step", "is": "a minimum", "lengths_Å": {"Si49–H73": 1.49}, "stiff_vibrations_per_cm": [2055, 2159], "bonded_neighbours_Å": {"Si49": "H73 1.49, Si42 2.36, Ge41 2.40, Ge52 2.45", "H73": "Si49 1.49"}, "loewdin_charges_e": {"Si49": 0.2, "H73": -0.04, "mean of all atoms": 0.03}, "gap_eV": {"r²SCAN+rVV10": 1.68, "HSE06-D3(BJ)": 2.07}, "band_edges_from_the_vacuum_eV": {"r²SCAN+rVV10": {"highest_filled": -5.06, "lowest_empty": -3.38}, "HSE06-D3(BJ)": {"highest_filled": -5.27, "lowest_empty": -3.2}}, "dipole_e_Å": 0.01}, {"state": "the arriving gas", "is": "a molecule of Si₂Cl₆", "lengths_Å": {"Si81–Cl86": 2.03}, "bonded_neighbours_Å": {"Si81": "Cl87 2.03, Cl86 2.03, Cl88 2.03, Si83 2.33", "Cl86": "Si81 2.03"}, "loewdin_charges_e": {"Si81": 0.91, "Cl86": -0.2, "mean of all atoms": 0.08}, "homo_lumo_gap_eV": {"r²SCAN+rVV10": 6.07, "HSE06-D3(BJ)": 6.81}}, {"state": "the adsorbed complex", "is": "a minimum off the path, the lowest that was found with the gas whole, which may lie at another site", "energy_eV": -0.49, "lengths_Å": {"Si81–Cl86": 2.04, "Si83–H77": 2.73, "Si81–H77": 2.78}, "stiff_vibrations_per_cm": [2065, 2156], "bonded_neighbours_Å": {"H77": "Si53 1.49", "Si81": "Cl88 2.04, Cl87 2.04, Cl86 2.04, Si83 2.36", "Si83": "Cl84 2.04, Cl85 2.04, Cl82 2.04, Si81 2.36", "Cl86": "Si81 2.04"}, "loewdin_charges_e": {"H77": -0.1, "Si81": 0.9, "Si83": 0.89, "Cl86": -0.2, "mean of all atoms": 0.04}, "gap_eV": {"r²SCAN+rVV10": 1.67, "HSE06-D3(BJ)": 2.06}, "dipole_e_Å": -0.02}, {"state": "the path's start", "is": "a minimum", "energy_eV": -0.39, "lengths_Å": {"H73–Cl86": 2.99, "Si81–Si49": 4.46, "Si49–H73": 1.49, "Si81–Cl86": 2.04}}, {"state": "the saddle", "is": "a saddle", "energy_eV": 1.36, "lengths_Å": {"H73–Cl86": 1.89, "Si81–Si49": 2.73, "Si49–H73": 1.73, "Si81–Cl86": 2.92}, "angles_deg": {"Si49–H73–Cl86": 140, "Si81–Cl86–H73": 32, "H73–Si49–Si81": 35, "Cl86–Si81–Si49": 74}, "imaginary_wavenumber_per_cm": 486, "stiff_vibrations_per_cm": [1493, 2091], "bonded_neighbours_Å": {"Si49": "H73 1.73, Si42 2.36, Si81 2.73, Ge41 2.39, Ge52 2.46", "H73": "Si81 1.65, Si49 1.73", "Si81": "H73 1.65, Cl87 2.03, Cl88 2.07, Si83 2.34, Si49 2.73", "Cl86": "none"}, "loewdin_charges_e": {"Si49": 0.21, "H73": 0.04, "Si81": 0.77, "Cl86": -0.5, "mean of all atoms": 0.04}, "gap_eV": {"r²SCAN+rVV10": 1.51, "HSE06-D3(BJ)": 1.91}, "dipole_e_Å": -0.21}, {"state": "the path's end", "is": "a minimum", "energy_eV": 0.32, "lengths_Å": {"H73–Cl86": 1.3, "Si81–Si49": 2.36, "Si49–H73": 3.65, "Si81–Cl86": 3.42}, "stiff_vibrations_per_cm": [2082, 2617], "bonded_neighbours_Å": {"Si49": "Si81 2.36, Si42 2.38, Ge41 2.41, Ge52 2.46", "H73": "Cl86 1.30", "Si81": "Cl87 2.06, Cl88 2.08, Si49 2.36, Si83 2.36", "Cl86": "H73 1.30"}, "loewdin_charges_e": {"Si49": 0.05, "H73": 0.25, "Si81": 0.61, "Cl86": -0.16, "mean of all atoms": 0.04}, "gap_eV": {"r²SCAN+rVV10": 1.66, "HSE06-D3(BJ)": 2.06}, "dipole_e_Å": -0.25}, {"state": "the surface after the step", "is": "a minimum", "lengths_Å": {"Si81–Si49": 2.34}, "stiff_vibrations_per_cm": [2075], "bonded_neighbours_Å": {"Si49": "Si81 2.34, Si42 2.37, Ge41 2.41, Ge52 2.46", "Si81": "Cl87 2.06, Cl88 2.07, Si83 2.32, Si49 2.34"}, "loewdin_charges_e": {"Si49": 0.03, "Si81": 0.62, "mean of all atoms": 0.04}, "gap_eV": {"r²SCAN+rVV10": 1.68, "HSE06-D3(BJ)": 2.08}, "band_edges_from_the_vacuum_eV": {"r²SCAN+rVV10": {"highest_filled": -5.4, "lowest_empty": -3.72}, "HSE06-D3(BJ)": {"highest_filled": -5.64, "lowest_empty": -3.56}}, "dipole_e_Å": -0.22}, {"state": "the leaving gas", "is": "a molecule of HCl", "lengths_Å": {"H73–Cl86": 1.28}, "stiff_vibrations_per_cm": [2976], "bonded_neighbours_Å": {"H73": "Cl86 1.28", "Cl86": "H73 1.28"}, "loewdin_charges_e": {"H73": 0.28, "Cl86": -0.19, "mean of all atoms": 0.05}, "homo_lumo_gap_eV": {"r²SCAN+rVV10": 7.77, "HSE06-D3(BJ)": 8.29}}]}, "structures": {"about": "Positions in Å of the reacting groups and the atoms that hold them, with the vacuum along +z. The slab is periodic in its plane, so two bonded atoms may be printed a cell apart. The minima and saddles are r²SCAN+rVV10's.", "the path's start": "Ge41 4.23 4.07 13.96; Si42 6.99 6.84 13.85; Si49 6.09 5.05 15.10; Ge52 7.80 3.30 15.14; H73 5.80 5.42 16.51; Si81 4.11 6.74 18.73; Cl82 4.00 8.91 21.54; Si83 2.79 7.86 20.29; Cl84 1.52 9.14 19.34; Cl85 1.72 6.50 21.35; Cl86 5.26 8.09 17.73; Cl87 5.32 5.42 19.70; Cl88 2.90 5.72 17.45", "the saddle": "Ge41 4.18 4.05 13.96; Si42 7.01 6.86 13.85; Si49 6.14 4.98 14.97; Ge52 7.88 3.25 15.12; H73 5.68 6.06 16.25; Si81 5.82 5.22 17.67; Cl82 4.02 7.85 19.69; Si83 3.97 5.99 18.88; Cl84 2.39 5.77 17.60; Cl85 3.71 4.69 20.43; Cl86 5.35 7.89 16.57; Cl87 7.66 5.72 18.38; Cl88 5.58 3.17 17.81", "the path's end": "Ge41 4.23 4.06 13.97; Si42 6.98 6.82 13.89; Si49 6.11 5.01 15.17; Ge52 7.86 3.27 15.10; H73 6.80 8.20 16.79; Si81 5.83 4.93 17.51; Cl82 3.95 7.34 19.72; Si83 3.89 5.58 18.70; Cl84 2.42 5.67 17.27; Cl85 3.36 4.15 20.04; Cl86 5.50 8.27 16.84; Cl87 7.51 5.67 18.45; Cl88 5.75 2.89 17.88"}, "run_times": ["search for the step's paths with the learned potential PET-MAD and D3(BJ) (88 atoms): 2,362 s on 16 vCPUs (AMD EPYC).", "first guesses at the step's saddles with the learned potential PET-MAD and D3(BJ) (88 atoms): 202 s on 16 vCPUs (Intel Xeon).", "searches for saddles and their ends with a learned potential, and not DFT, 3 runs (88 atoms): 28 to 258 s each on one shared H100.", "turning groups about their bonds, with no energies: 3 s on 4 vCPUs (AMD EPYC).", "relaxations with a learned potential, and not DFT, 2 runs (86 to 88 atoms): 25 to 26 s each on one shared H100.", "checks of the proposed structures with the learned potential PET-MAD and D3(BJ), 2 runs (88 atoms): 30 to 98 s each on 8 vCPUs (AMD EPYC).", "r²SCAN+rVV10 relaxation in our DFT code, with the learned potential PET-MAD choosing the steps, 10 runs (80 to 88 atoms): 53 to 271 s each on 16 vCPUs (AMD EPYC, Intel Xeon).", "r²SCAN+rVV10 single point in our DFT code, with a search for lower electronic states, 13 runs (80 to 88 atoms): 73 to 278 s each on 16 vCPUs (AMD EPYC, Intel Xeon, Intel Xeon 6975P-C).", "r²SCAN+rVV10 relaxation of a molecule in our DFT code, with the learned potential PET-MAD choosing the steps, 2 runs (2 to 8 atoms): 21 to 26 s each on 8 vCPUs (AMD EPYC).", "r²SCAN+rVV10 single point of a molecule in our DFT code, with a search for lower electronic states, 2 runs (2 to 8 atoms): 17 to 29 s each on 8 vCPUs (AMD EPYC).", "r²SCAN+rVV10 search for saddles and their ends in our DFT code, with the learned potential PET-MAD choosing the steps (88 atoms): 3,057 s on 16 vCPUs (Intel Xeon).", "search for the lowest product with the learned potential PET-MAD and D3(BJ) (88 atoms): 108 s on 16 vCPUs (Intel Xeon).", "rev-vdW-DF2 single point in our DFT code, with a search for lower electronic states, 2 runs (80 to 86 atoms): 46 to 118 s each on 16 vCPUs (AMD EPYC, Intel Xeon).", "RPBE single point in our DFT code, with a search for lower electronic states, 2 runs (80 to 86 atoms): 44 to 69 s each on 16 vCPUs (AMD EPYC, Intel Xeon).", "HSE06-D3(BJ) single point in our DFT code, with a search for lower electronic states (86 atoms): 816 s on 16 vCPUs (Intel Xeon 6975P-C).", "ωB97M-V single point in our DFT code, with a search for lower electronic states (86 atoms): 1,917 s on 16 vCPUs (AMD EPYC).", "rev-vdW-DF2 single point of a molecule in our DFT code, with a search for lower electronic states, 2 runs (2 to 8 atoms): 11 to 17 s each on 8 vCPUs (AMD EPYC).", "RPBE single point of a molecule in our DFT code, with a search for lower electronic states, 2 runs (2 to 8 atoms): 8 to 11 s each on 8 vCPUs (AMD EPYC).", "HSE06-D3(BJ) single point of a molecule in our DFT code, with a search for lower electronic states (8 atoms): 14 s on one H200.", "ωB97M-V single point of a molecule in our DFT code, with a search for lower electronic states (8 atoms): 13 s on one H200.", "HSE06-D3(BJ) single point of a molecule in our DFT code, with a search for lower electronic states (2 atoms): 35 s on 8 vCPUs (AMD EPYC).", "ωB97M-V single point of a molecule in our DFT code, with a search for lower electronic states (2 atoms): 85 s on 8 vCPUs (AMD EPYC).", "HSE06-D3(BJ) single point in our DFT code, with a search for lower electronic states (80 atoms): 22 s on one H200.", "ωB97M-V single point in our DFT code, with a search for lower electronic states (80 atoms): 53 s on one H200.", "rev-vdW-DF2 single points on 4 structures in our DFT code, with a search for lower electronic states (88 atoms): 877 s on 16 vCPUs (Intel Xeon).", "RPBE single points on 4 structures in our DFT code, with a search for lower electronic states (88 atoms): 564 s on 16 vCPUs (Intel Xeon).", "HSE06-D3(BJ) single points on 4 structures in our DFT code, with a search for lower electronic states (88 atoms): 2,459 s on 16 vCPUs (Intel Xeon).", "ωB97M-V single points on 4 structures in our DFT code, with a search for lower electronic states (88 atoms): 22,815 s on 16 vCPUs (Intel Xeon).", "r²SCAN+rVV10 force constants by finite differences in our DFT code, 5 runs (80 to 88 atoms): 521 to 2,946 s each on 16 vCPUs (AMD EPYC, Intel Xeon).", "r²SCAN+rVV10 force constants by finite differences in our DFT code, 2 runs (2 to 8 atoms): 45 to 207 s each on 8 vCPUs (AMD EPYC, Intel Xeon)."]}